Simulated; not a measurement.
{"formula": "K6OI2Cl2", "space_group": "C2/m", "property": "relaxed structure and formation energy", "method": {"name": "r²SCAN+rVV10", "program": "dft"}, "notes": ["A learned potential took the relaxation's first steps, and DFT finished it. No distortion of lower symmetry was looked for, except any that an order of spins or orbitals brings, so the crystal may be unstable against one.", "The values with spin–orbit coupling rest on a further run, with no atom moved. All the others leave it out.", "The hull is built from a list of measured and predicted phases of these elements, in the same method. Most of those were relaxed by a learned potential and then loosely by DFT, which in a few left the potential's cell as it was.", "A label such as K1 counts that element's sites, in the structure's order.", "The formation energy is relative to bcc K, O₂ molecules, solid I₂ and Cl₂ molecules.", "Our list of phases has no other structure of this formula, so none was compared.", "The gap in r²SCAN+rVV10 is typically 20 to 30% too narrow, by our tests."], "values": {"formation_energy_eV_per_atom": -1.74, "energy_above_hull_meV_per_atom": 63, "cohesive_energy_eV_per_atom": 3.01, "band_gap_eV": 2.03, "gap_is_direct": true, "least_direct_gap_eV": 2.03, "density_g_per_cm3": 2.42, "volume_Å3_per_atom": 35.87, "magnetic_order": "none", "formation_energy_with_spin_orbit_eV_per_atom": -1.735, "band_gap_with_spin_orbit_eV": 2.03, "least_direct_gap_with_spin_orbit_eV": 2.03, "dimensions_of_bonding": 3, "is_polar": false, "nearest_neighbours_Å": {"K–O": 2.6, "K–Cl": 3.09, "K–I": 3.46}, "neighbours": {"K1": "1 O at 2.60 Å, 2 Cl at 3.11 Å and 2 I at 3.46 Å [KOCl₂I₂ square pyramid]", "K2": "1 O at 2.66 Å, 2 Cl at 3.09 and 3.18 Å and 2 I at 3.48 and 3.58 Å [KOCl₂I₂ square pyramid]", "O": "6 K (2 at 2.60 and 4 at 2.66 Å)", "I": "6 K (2 at 3.46, 2 at 3.48 and 2 at 3.58 Å)", "Cl": "6 K (2 at 3.09, 2 at 3.11 and 2 at 3.18 Å)"}, "shortest_distances_of_other_pairs_Å": {"K–K": 3.66}, "lowest_mixture_of_other_formulas": [{"formula": "K4OI2", "space_group": "I4/mmm", "share_of_atoms": 0.636, "formation_energy_eV_per_atom": -1.526, "structure_is_from": "the Materials Project"}, {"formula": "KCl", "space_group": "Fm-3m", "share_of_atoms": 0.364, "formation_energy_eV_per_atom": -2.288, "structure_is_from": "the Materials Project"}], "energy_above_that_mixture_meV_per_atom": 63}, "structure": {"cell": {"a": 7.857, "b": 12.912, "c": 8.231, "beta": 109.09}, "sites": [["K", "4i", 0.2069, 0, 0.8091], ["K", "8j", 0.2064, 0.1485, 0.1884], ["O", "2a", 0, 0, 0], ["I", "4h", 0, 0.1825, 0.5], ["Cl", "4g", 0, 0.3405, 0]], "relaxed_in": "r²SCAN+rVV10", "before_relaxation": {"source": "a calculated one from the Alexandria database", "space_group": "C2/m", "cell": {"a": 8.019, "b": 13.213, "c": 8.432, "beta": 109.02}, "sites": [["K", "4i", 0.2046, 0, 0.8125], ["K", "8j", 0.204, 0.15, 0.1885], ["O", "2a", 0, 0, 0], ["I", "4h", 0, 0.1805, 0.5], ["Cl", "4g", 0, 0.3409, 0]]}}, "notes_on_the_results": {"notes": ["No moments survive from a start with parallel spins.", "The band gap is direct, at Γ. The valence bands are as high at the zone-boundary point k = (0, 1, 0), to within 0.01 eV. Here k is in the reciprocal axes of the conventional cell."], "on_the_method": {"known_error": "On compounds with a large volume per atom in our tests, it missed measured formation enthalpies by 0.06 eV per atom and volumes by 1.7% on average. Its competing phases and elements may have used any of our builds. Put on one zero, their energies agreed within 0.13 meV per atom in nine of ten, but about one magnetic run in fifty ended in another state."}}, "run_times": {"relaxation_and_ground_state": ["The learned potential PET-MAD, first guess at the structure, which DFT may not use (11 atoms): 10 s on 4 vCPUs (AMD EPYC).", "r²SCAN+rVV10 single point, 2 runs (11 atoms, 3×3×3 k-mesh): 10 s and 17 s (spin-polarised) on 4 vCPUs (Intel Xeon).", "r²SCAN+rVV10 relaxation, 2 runs (11 atoms): 12 s (3×3×3 k-mesh, 5 steps) and 13 s (100 k-points, 2 steps) on 16 vCPUs (Intel Xeon).", "r²SCAN+rVV10 single point with band energies (11 atoms, 3×3×3 k-mesh, bands at 73 k-points): 9 s on 16 vCPUs (Intel Xeon).", "r²SCAN+rVV10 single point with band energies (11 atoms, 3×3×3 k-mesh, bands at 25 k-points): 20 s on 4 vCPUs (Intel Xeon).", "r²SCAN+rVV10+SOC single point with band energies (11 atoms, 3×3×3 k-mesh, bands at 11 k-points): 11 s on 16 vCPUs (Intel Xeon).", "Together these used 16 vCPU-minutes."]}}